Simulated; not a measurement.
{"formula": "AlSb2Se2Cl4", "space_group": "P-1", "property": "Bader charges", "method": {"name": "r²SCAN+rVV10, with Bader's analysis of the density", "program": "our DFT code", "known_error": "In our tests on over 100 crystals, our DFT code's and VASP's mean charges of an element differed by 0.01 e in the median, and by about 0.3 e at most, in perchlorates, where our DFT code's match a calculation with all the electrons."}, "notes": ["Sites are numbered by element in the order of the structure's list, and are given only where an element's atoms differ by 0.05 e or more.", "A Bader charge is not an oxidation state: in a salt it's usually smaller, and in an alloy it also counts how the atoms share the space.", "Our own script averages the atoms' charges, and gives any maximum of the density on a bond between two like atoms of a non-metal or metalloid to those atoms.", "The values leave out spin–orbit coupling.", "The remaining notes are on the crystal's structure and ground state.", "The gap in r²SCAN+rVV10 is typically 20 to 30% too narrow, by our tests."], "structure": {"cell": {"a": 9.108, "b": 11.259, "c": 11.51, "alpha": 68.23, "beta": 78.08, "gamma": 73.24}, "sites": [["Al", "2i", 0.1018, 0.1811, 0.4766], ["Al", "2i", 0.1848, 0.6806, 0.9515], ["Sb", "2i", 0.2895, 0.5609, 0.493], ["Sb", "2i", 0.34, 0.9839, 0.932], ["Sb", "2i", 0.4285, 0.1457, 0.6733], ["Sb", "2i", 0.4315, 0.3723, 0.8394], ["Se", "2i", 0.2288, 0.3482, 0.7214], ["Se", "2i", 0.3518, 0.7844, 0.262], ["Se", "2i", 0.3716, 0.1476, 0.0394], ["Se", "2i", 0.4894, 0.6006, 0.6008], ["Cl", "2i", 0.0095, 0.8376, 0.991], ["Cl", "2i", 0.1151, 0.8262, 0.5619], ["Cl", "2i", 0.1059, 0.3852, 0.4251], ["Cl", "2i", 0.1078, 0.0934, 0.6777], ["Cl", "2i", 0.1044, 0.5806, 0.86], ["Cl", "2i", 0.2736, 0.5416, 0.1223], ["Cl", "2i", 0.3007, 0.0961, 0.3739], ["Cl", "2i", 0.3746, 0.7599, 0.8294]], "relaxed_in": "r²SCAN+rVV10", "starting_structure": "a calculated one from the Materials Project"}, "values": {"mean_charges_e": {"Al": 2.46, "Sb": 0.95, "Se": -0.57, "Cl": -0.81}, "charges_of_unlike_sites_e": {"Sb1": 1.11, "Sb2": 0.8, "Sb3": 0.81, "Sb4": 1.1, "Se1": -0.53, "Se2": -0.6, "Se3": -0.54, "Se4": -0.59}, "mean_basin_volumes_Å3": {"Al": 4.5, "Sb": 26.3, "Se": 31.4, "Cl": 33.6}}, "ground_state": {"method": "r²SCAN+rVV10", "program": "our DFT code", "energy_above_hull_meV_per_atom": 0, "magnetic_order": "none"}, "notes_on_the_results": {"notes": ["The basins leave out 2% of the cell, where the density is under 0.001 electrons per bohr³."]}, "run_times": {"this_property": ["Our DFT code, r²SCAN+rVV10 single point with Bader charges (36 atoms, 36 k-points): 48 s on 16 vCPUs (AMD EPYC)."]}}